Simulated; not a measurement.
{"fragment": "CH2CH2NCH2", "formula": "C3H6N", "face": "Ni₂Al₃(10-11)", "about": "Part of a network of reactions for the thermal atomic layer deposition of Ni2Al3 on itself. The slab was cut from the crystal at rev-vdW-DF2's lattice (a = 4.023, c = 4.895 Å), and is 8.5 Å thick, with its lowest 56% of atoms held and Al outermost. In rev-vdW-DF2 it had the lowest surface energy of 27 endings of 9 low-index faces that aren't polar, each in its smallest cell, at chemical potentials midway between those of the film's equilibria with its two neighbouring solids. In rev-vdW-DF2's tests of this slab with Cl, CO and an adatom, a finer k-mesh than the energies' moved an energy of adsorption by up to 0.01 eV (0.9%), a wider cell (where the site was the same) by 0.01 eV (0.9%), and more held layers by 0.04 eV (2.9%), where the percentages are of those energies' mean size.", "method": "Plane-wave PAW DFT. rev-vdW-DF2 made the structures and vibrations, from starts that learned potentials proposed, and r²SCAN+rVV10, optB88-vdW and RPBE are single points on those structures. optB88-vdW is close kin to rev-vdW-DF2, so their agreement shows little, and RPBE has no dispersion, so it binds large fragments too weakly. A star marks what is adsorbed. Each fragment is alone in its cell on a clean face, where a film that grows is crowded and rough. Energies are electronic, with no zero-point energy unless they say so. The slab is Al60Ni30, with its lowest 50 atoms held, in a cell of 1.21 nm² by 25 Å, with a dipole correction. Its k-mesh is 2×2 shifted for structures and 3×3 for energies, which are extrapolated from a Gaussian smearing of 0.2 eV. Each energy had a search for lower electronic states. rev-vdW-DF2's also tested for a magnet, and the other methods have spin only where it found one. Free molecules and solids were relaxed in rev-vdW-DF2 too, in cells and meshes of their own, and each method has one cutoff for them and the slab. Atoms count as bonded within 1.22 times the sum of their covalent radii plus 0.1 Å, and hollows of different stacking aren't told apart. Wavenumbers are with the slab held still, so by the reduced mass the stretch of a bond to one of its atoms is too low, by up to about half where that atom is much the lighter.", "search": "The learned potential PET-MAD relaxed 112 starts, which were made by docking it at random sites. It then tried 64 changes to the lowest. Another learned potential relaxed 144 more starts. DFT relaxed 5 of the proposed structures.", "known_errors": ["Against 9 binding energies of H, O and small molecules on Ru, Rh and Ir, derived from measurements, the mean absolute error was 0.33 eV (29% of the mean size) in rev-vdW-DF2, 0.49 (43%) in r²SCAN+rVV10, 0.33 (29%) in optB88-vdW and 0.29 (25%) in RPBE. In rev-vdW-DF2, all of them were too strong. RPBE's error is mostly that of NH₃ and two alkanes, which it binds too weakly or not at all. In rev-vdW-DF2, 7 differences between them of over 0.2 eV (0.61 on average) were 25% off, and 100% had the right sign. So rev-vdW-DF2 missed our pass mark (0.2 eV and 25%, with differences under 50% off and 85% right in sign). Trends between faces are barely tested. No measured case had a halogen, a precursor or a large ligand, or was on Mo or a compound.", "A random 75 early fragments were searched again, about three times as hard and from another seed. In rev-vdW-DF2 that found a state over 0.1 eV lower (3% of a mean formation energy) in 6 of them, by at most 0.8 eV. The larger ones among them had had about 50 to 65 starts on PET-MAD, where later ones have 112."], "first_starts_that_became_something_else_on_PET-MAD": {"C2H4* + CH2N*": 3, "CH3CH2NCH*": 1, "cyclo[CH2CH2N(CH2)]*": 1}, "formation_energy_eV": {"reaction": "3 CH4(g) + NH3(g) → CH2CH2NCH2* + 4.5 H2(g)", "rev-vdW-DF2": 1.65, "r²SCAN+rVV10": 1.97, "optB88-vdW": 1.51, "RPBE": 3.03, "range": "1.52 eV, 75% of their mean size (0.46 eV without RPBE)", "signs": "agree"}, "in_rev-vdW-DF2": {"bonded": "C to 1 Al (×2); N to 2 Al", "bonds_to_the_slab_Å": {"C1–Al(s)": [2.06], "N7–Al(s)": [1.97, 1.98], "C8–Al(s)": [2.08]}, "own_bonds_Å": {"C1–C4": 1.55, "C4–N7": 1.51, "N7–C8": 1.5}, "bader_charge_e": "not given, as its basins were doubtful", "work_function_eV": {"clean": 3.87, "with_it": 3.7}, "largest_move_of_a_slab_atom_Å": 0.63, "poses_and_their_eV_above_it_on_the_structures_mesh": [["C to 1 Al (×2); N to 2 Al", 0.0], ["C to 1 Al (×2); N to 1 Al", 0.14], ["C to 1 Al (×2); N to 2 Al", 0.15], ["C to 1 Al (×2); N to 2 Al", 0.32]], "structure_Å": "C1 0.00 0.00 2.17; H2 1.04 -0.35 2.33; H3 -0.59 -0.52 2.95; C4 -0.07 1.51 2.49; H5 -1.06 1.75 2.93; H6 0.67 1.78 3.27; N7 0.14 2.48 1.35; C8 0.21 3.90 1.80; H9 -0.72 4.20 2.33; H10 1.03 3.99 2.54; Al(s) -0.49 -0.78 0.33; Al(s) 1.58 2.29 0.03; Al(s) -1.12 1.99 -0.09; Al(s) 0.65 5.07 0.13"}, "run_times": ["a search for a fragment's poses with the learned potential PET-MAD (100 atoms): 740 s on 16 vCPUs (Intel Xeon).", "relaxations with a learned potential, and not DFT (100 atoms): 25 s on one shared H100.", "rev-vdW-DF2 relaxation of a slab, 6 runs (90 to 100 atoms): 31 to 129 s each on 16 vCPUs (AMD EPYC, Intel Xeon).", "rev-vdW-DF2 single point on a slab, with a search for lower electronic states, 3 runs (90 to 100 atoms): 43 to 650 s each on 16 vCPUs (AMD EPYC, Intel Xeon).", "r²SCAN+rVV10 single point on a slab, with a search for lower electronic states, 2 runs (90 to 100 atoms): 135 to 189 s each on 16 vCPUs (AMD EPYC).", "optB88-vdW single point on a slab, with a search for lower electronic states, 2 runs (90 to 100 atoms): 32 to 56 s each on 16 vCPUs (AMD EPYC, Intel Xeon).", "RPBE single point on a slab, with a search for lower electronic states, 2 runs (90 to 100 atoms): 32 to 42 s each on 16 vCPUs (AMD EPYC).", "rev-vdW-DF2 force constants of an adsorbate by finite differences in the DFT code, 2 runs (100 atoms): 360 to 1,163 s each on 16 vCPUs (AMD EPYC, Intel Xeon)."]}